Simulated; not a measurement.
{"formula": "C34H24Cl2O6", "space_group": "P-1", "property": "relaxed structure and formation energy", "method": {"name": "r²SCAN+rVV10", "program": "dft", "known_error": "On molecular and organic crystals with hydrogen in our tests, none with a Hubbard U, it put 14 formation energies 0.1 eV per atom below their measured enthalpies, and made volumes 5% too small, on average. Its competing phases and elements may have used any of our builds. Put on one zero, their energies agreed within 0.13 meV per atom in nine of ten, but about one magnetic run in fifty ended in another state."}, "notes": ["The hull is built from a list of measured and predicted phases of these elements, in the same method. Most of those were relaxed by a learned potential and then loosely by DFT, which in a few left the potential's cell as it was.", "The formation energy leaves out zero-point energy, which matters with so much hydrogen.", "The cohesive energy is relative to free atoms, and not to free molecules.", "An organic compound can lie far above the hull and still keep, since its bonds change only over high barriers.", "The groups are judged by their atoms' distances, and leave out bonds to metals.", "A label such as C1 counts that element's sites, in the structure's order.", "The formation energy is relative to graphite, H₂ molecules, O₂ molecules and Cl₂ molecules.", "Our list of phases has no other structure of this formula, so none was compared.", "In a crystal of molecules, the gap in r²SCAN+rVV10 was typically 35 to 45% narrower than by G₀W₀ in our tests."], "values": {"formation_energy_eV_per_atom": -0.145, "energy_above_hull_meV_per_atom": 249, "cohesive_energy_eV_per_atom": 5.27, "band_gap_eV": 2.59, "gap_is_direct": false, "least_direct_gap_eV": 2.64, "density_g_per_cm3": 1.55, "volume_Å3_per_atom": 9.72, "magnetic_order": "none", "covalent_groups_of_non_metals_per_formula_unit": {"C34H24Cl2O6": 1}, "dimensions_of_bonding": 0, "is_polar": false, "nearest_neighbours_Å": {"C–H": 1.08, "C–O": 1.24, "C–C": 1.37, "C–Cl": 1.73}, "neighbours": {"C1 and C16": "3 C at 1.39 to 1.46 Å", "C2, C6, C7 and C13": "1 O at 1.24 to 1.36 Å and 2 C at 1.37 to 1.46 Å", "C3, C8, C9, C11, C12, C14, C15 and C17": "1 H at 1.08 to 1.09 Å and 2 C at 1.38 to 1.40 Å (C–C–C 119 to 121°)", "C4": "2 C at 1.38 and 1.40 Å (122° apart) and 1 Cl at 1.73 Å", "C5": "2 H at 1.10 Å (106° apart) and 2 C at 1.51 and 1.52 Å (C–C–C 113°)", "C10": "2 H at 1.09 Å (109° apart), 1 O at 1.45 Å and 1 C at 1.51 Å (O–C–C 108°)", "H1, H2, H3, H4, H5, H6, H7, H8, H9, H10, H11 and H12": "1 C at 1.08 to 1.10 Å", "O1 and O3": "2 C at 1.36 to 1.45 Å (114 to 120° apart)", "O2": "1 C at 1.24 Å", "Cl": "1 C at 1.73 Å"}, "lowest_mixture_of_other_formulas": [{"formula": "C", "share_of_atoms": 0.477}, {"formula": "(H3O)Cl·2H2O", "space_group": "Cc", "share_of_atoms": 0.333, "formation_energy_eV_per_atom": -1.036, "structure_is_from": "the Materials Project"}, {"formula": "CH4", "space_group": "I-43m", "share_of_atoms": 0.189, "formation_energy_eV_per_atom": -0.258, "structure_is_from": "the Materials Project"}], "energy_above_that_mixture_meV_per_atom": 249}, "structure": {"cell": {"a": 5.165, "b": 9.082, "c": 13.818, "alpha": 88.14, "beta": 82.14, "gamma": 88.83}, "sites": [["C", "2i", 0.0185, 0.2038, 0.3916], ["C", "2i", 0.0406, 0.1495, 0.2922], ["C", "2i", 0.0371, 0.6934, 0.4181], ["C", "2i", 0.1475, 0.1971, 0.5519], ["C", "2i", 0.1455, 0.0044, 0.9812], ["C", "2i", 0.1429, 0.7826, 0.7673], ["C", "2i", 0.1607, 0.684, 0.5788], ["C", "2i", 0.1762, 0.1451, 0.4584], ["C", "2i", 0.1917, 0.6335, 0.4837], ["C", "2i", 0.2069, 0.972, 0.8742], ["C", "2i", 0.2297, 0.612, 0.1041], ["C", "2i", 0.2466, 0.4619, 0.0866], ["C", "2i", 0.302, 0.667, 0.7343], ["C", "2i", 0.3664, 0.6696, 0.1739], ["C", "2i", 0.3998, 0.3688, 0.1375], ["C", "2i", 0.4637, 0.5745, 0.7916], ["C", "2i", 0.4826, 0.4233, 0.774], ["H", "2i", 0.0595, 0.6561, 0.3437], ["H", "2i", 0.0964, 0.0459, 0.8304], ["H", "2i", 0.1118, 0.6841, 0.063], ["H", "2i", 0.1394, 0.416, 0.0329], ["H", "2i", 0.2152, 0.1152, 0.9914], ["H", "2i", 0.2565, 0.9288, 0.0241], ["H", "2i", 0.3157, 0.0586, 0.4353], ["H", "2i", 0.3335, 0.5472, 0.4619], ["H", "2i", 0.353, 0.7864, 0.1891], ["H", "2i", 0.4156, 0.9811, 0.8477], ["H", "2i", 0.3776, 0.3784, 0.7195], ["H", "2i", 0.4071, 0.2519, 0.1245], ["O", "2i", 0.1315, 0.8214, 0.8618], ["O", "2i", 0.2056, 0.0558, 0.2612], ["O", "2i", 0.3098, 0.6178, 0.6419], ["Cl", "2i", 0.3422, 0.1232, 0.6346]], "relaxed_in": "r²SCAN+rVV10", "before_relaxation": {"source": "a measured one from the Crystallography Open Database", "space_group": "P-1", "cell": {"a": 5.335, "b": 9.242, "c": 13.969, "alpha": 89.27, "beta": 82.68, "gamma": 86.47}, "sites": [["C", "2i", 0.0129, 0.2046, 0.3906], ["C", "2i", 0.04, 0.1472, 0.2924], ["C", "2i", 0.0444, 0.6923, 0.4214], ["C", "2i", 0.1374, 0.1985, 0.5498], ["C", "2i", 0.1415, 0.0022, 0.9805], ["C", "2i", 0.1415, 0.7821, 0.7677], ["C", "2i", 0.1621, 0.6862, 0.5785], ["C", "2i", 0.1665, 0.1483, 0.4584], ["C", "2i", 0.1934, 0.6326, 0.4853], ["C", "2i", 0.2018, 0.9696, 0.8761], ["C", "2i", 0.2302, 0.6045, 0.108], ["C", "2i", 0.2449, 0.46, 0.0936], ["C", "2i", 0.3047, 0.6687, 0.7353], ["C", "2i", 0.3719, 0.6643, 0.173], ["C", "2i", 0.3957, 0.369, 0.1434], ["C", "2i", 0.4624, 0.5765, 0.791], ["C", "2i", 0.4814, 0.4277, 0.7778], ["H", "2i", 0.0648, 0.6596, 0.358], ["H", "2i", 0.1097, 0.0384, 0.8385], ["H", "2i", 0.1252, 0.6645, 0.0743], ["H", "2i", 0.1513, 0.4214, 0.0493], ["H", "2i", 0.1967, 0.0977, 0.9921], ["H", "2i", 0.2372, 0.9328, 0.0164], ["H", "2i", 0.2904, 0.0753, 0.4401], ["H", "2i", 0.3134, 0.5575, 0.4669], ["H", "2i", 0.3663, 0.7639, 0.1825], ["H", "2i", 0.3816, 0.9759, 0.8558], ["H", "2i", 0.3893, 0.3889, 0.7332], ["H", "2i", 0.4024, 0.2696, 0.1328], ["O", "2i", 0.1268, 0.8219, 0.8616], ["O", "2i", 0.203, 0.0552, 0.2617], ["O", "2i", 0.3111, 0.6188, 0.6416], ["Cl", "2i", 0.3306, 0.126, 0.632]]}}, "measured": ["Measured at an unlisted temperature: a = 5.335 Å, b = 9.242 Å, c = 13.969 Å, α = 89.27°, β = 82.68° and γ = 86.47° (Acta Crystallographica E, 2002; COD 2201412). The relaxed volume is 5.9% smaller. In the measured cell, the relaxed fractional coordinates put every atom but H within 0.10 Å of its measured place, and every H within 0.26 Å. A measured place of H is often rough, above all where it was found with X-rays, which hardly see H and put it too near the atom that it is bonded to."], "notes_on_the_results": {"notes": ["DFT reaches this structure both by itself and after a learned potential has taken the relaxation's first steps. No distortion of lower symmetry was looked for, except any that an order of spins or orbitals brings, so the crystal may be unstable against one.", "Its volume ends 6% smaller than in the measured structure from which it began. The calculation leaves out thermal and zero-point expansion.", "The strongest bonds, judged by their lengths, form separate C₃₄H₂₄O₆Cl₂ groups, and the shortest contact between those is H–H at 2.21 Å. Between atoms other than H it is C–C at 3.14 Å.", "No moments survive from a start with parallel spins.", "The band gap is indirect, from the zone-boundary point k = (0.5, 0.5, 0.5) to the zone-boundary point k = (0, 0.5, 0.5). The least direct gap lies at a point near k = (0.5, 0.25, 0.5). Here k is in the reciprocal axes of the conventional cell."]}, "run_times": {"relaxation_and_ground_state": ["The learned potential PET-MAD, first guess at the structure, which DFT may not use (66 atoms): 49 s on 4 vCPUs (Intel Xeon).", "r²SCAN+rVV10 single point, 2 runs (66 atoms, 16 k-points, spin-polarised): 22 to 27 s each on 16 vCPUs (Intel Xeon).", "r²SCAN+rVV10 relaxation, 5 runs (66 atoms): from 9 s (16 k-points, 2 steps) to 79 s (16 k-points, 13 steps) on 16 vCPUs, summing to 2.2 min.", "r²SCAN+rVV10 single point with band energies, 2 runs (66 atoms, 16 k-points): 11 s (bands at 45 k-points) and 24 s (bands at 80 k-points) on 16 vCPUs (AMD EPYC).", "Together these used 61 vCPU-minutes."]}}